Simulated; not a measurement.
{"formula": "Mn2Au6Ga", "space_group": "P4_2/mnm", "property": "plasma frequency and Fermi velocity", "method": {"name": "r²SCAN", "program": "The DFT code and BoltzTraP2 26.3.1", "known_error": "In our tests on 28 metals, its plasma frequencies missed the measured ones by 13% in the median and were mostly too high, most of all in the magnets Fe and FeSn, at 1.7 and 2.6 times the measured."}, "notes": ["BoltzTraP2 interpolated the bands from 3102 irreducible k-points. The sums over the Fermi surface are at 300 K, without spin–orbit coupling. The plasma frequency is Drude's, unscreened. All electrons are taken to have one mean free path λ, which isn't calculated. Correlations that make electrons heavier are left out.", "These are the figures of the magnetic order that is given, and can change much with that order.", "The remaining notes are on the crystal's structure and ground state.", "r²SCAN can give a metal moments that are too large, or that the real one lacks, and can choose the wrong order."], "caution": "The crystal's structure or ground state is in some doubt; see the notes after the results.", "structure": {"cell": {"a": 8.452, "c": 4.22}, "sites": [["Mn", "4f", 0.3065, 0.3065, 0], ["Au", "4g", 0.3639, 0.6361, 0], ["Au", "8i", 0.0218, 0.6745, 0], ["Ga", "2a", 0, 0, 0]], "relaxed_in": "r²SCAN", "starting_structure": "a calculated one from the Alexandria database"}, "values": {"plasma_frequency_eV": 5.45, "rms_fermi_velocity_1e5_m_per_s": 7.61, "resistivity_times_mean_free_path_1e-16_ohm_m2": 14.2, "lowest_plasma_frequency_eV": 5.1, "highest_plasma_frequency_eV": 6.09, "resistivity_times_mean_free_path_along_best_axis_1e-16_ohm_m2": 12.0, "resistivity_times_mean_free_path_along_worst_axis_1e-16_ohm_m2": 15.7, "spin_polarisation_of_current_percent": 42}, "ground_state": {"method": "r²SCAN", "program": "dft", "energy_above_hull_meV_per_atom": 31, "magnetic_order": "ferromagnetic", "kind_of_order_is_decided_in_this_method": false}, "notes_on_the_results": {"notes": ["The plasma frequency is 5.10 eV in the ab plane and 6.09 along c, with a root mean square of 5.45.", "The resistivity times λ is 15.7 × 10⁻¹⁶ Ω m² in the ab plane and 12.0 along c, with a harmonic mean of 14.2.", "The mean plasma frequency is 4.59 eV for the majority spin and 2.93 eV for the minority spin, which add in squares. In these sums the two spins have 0.13 and 0.20 states per eV and atom, with root-mean-square velocities of 10.4 and 5.21 × 10⁵ m/s. With one relaxation time, the current's spin polarisation is 42%, in favour of the majority spin.", "The remaining notes are on the crystal's structure and ground state.", "The magnetic order is undecided, since the lowest states are too close to rank with confidence."]}, "run_times": {"this_property": ["r²SCAN single point with band energies, 35 runs (18 atoms, 288 k-points, spin-polarised): from 23 s (bands at 90 k-points) to 2.4 min (bands at 221 k-points) on 16 vCPUs, summing to 51 min.", "BoltzTraP2, band interpolation and Boltzmann transport, 6 runs (18 atoms): from 9 s (16 bands, 40 irreducible k-points) to 95 s (17 bands, 3,102 irreducible k-points) on 4 vCPUs (Intel Xeon), summing to 3.3 min.", "Together these used 14 vCPU-hours."]}}